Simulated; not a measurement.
{"formula": "LaTa3O9", "space_group": "Pnma", "property": "surface energy and band edges", "of": {"face": "(1 0 0)", "termination": "Ta2O3, with O at 0.16 Å beneath it as cut"}, "method": {"name": "r²SCAN on a slab, with HSE06 for the band edges that are marked so", "program": "dft", "known_error": "In our tests on ten faces, ionisation energies were on average 0.4 eV off in HSE06 and 0.8 in r²SCAN, and up to 1.1 and 1.7 too low (MgO), and seven faces' affinities 0.3 and 0.4 eV off on average, and up to 0.9 and 1.2; the surface energy is untested."}, "notes": ["Those differ slightly, which adds to the error of any difference between the runs, and can by itself fail a check.", "The band edges are the crystal's own, and leave out the face's states in the gap.", "The cut breaks 12.5 Ta–O (1.95 to 2.18 Å) and 2.1 La–O (2.56 Å) bonds per nm², for the two new faces together.", "The slab is bare and stoichiometric. A learned potential (PET-OMat) chose its cut and starting positions, from which r²SCAN relaxed it, with its middle held. A reconstruction may have been missed.", "The values leave out spin–orbit coupling.", "The remaining notes are on the crystal's structure and ground state.", "In a wide-gap oxide of Ti, V, Nb, Ta, Mo or W, the gap in r²SCAN is typically 0 to 15% below the measured edge of absorption, by our tests."], "caution": "Some of these results are doubtful; see the notes after them.", "structure": {"cell": {"a": 6.589, "b": 7.685, "c": 12.528}, "sites": [["La", "4c", 0.0486, 0.25, 0.5231], ["Ta", "4a", 0, 0, 0], ["Ta", "8d", 0.2188, 0.0022, 0.2836], ["O", "4c", 0.1918, 0.25, 0.3186], ["O", "4c", 0.2938, 0.25, 0.7959], ["O", "4c", 0.4364, 0.25, 0.5204], ["O", "8d", 0.0271, 0.0327, 0.1565], ["O", "8d", 0.0899, 0.017, 0.6657], ["O", "8d", 0.2165, 0.5278, 0.4568]], "relaxed_in": "r²SCAN", "starting_structure": "a measured one from the Crystallography Open Database", "slab": {"atoms": 156, "thickness_A": 19.8, "surface_cell": {"a": 7.68, "b": 12.53, "gamma": 90.0}}}, "values": {"surface_energy_J_per_m2": 1.36, "ionisation_energy_eV": 6.06, "electron_affinity_eV": 2.76, "ionisation_energy_hse06_eV": 6.72, "electron_affinity_hse06_eV": 2.39, "gap_at_face_eV": 3.13, "filled_surface_states_above_valence_top_eV": 0.17, "tensile_surface_stress_averaged_over_directions_N_per_m": 1.7, "outer_atoms_move_out_from_slab_middle_A": {"O": {"least": 0.06, "greatest": 0.25}, "Ta": -0.36}}, "ground_state": {"method": "r²SCAN", "program": "dft", "energy_above_hull_meV_per_atom": 0, "magnetic_order": "none"}, "notes_on_the_results": {"notes": ["The surface stress isn't converged with thickness: a thinner slab gives 2.0 N/m.", "Another cut of this face, which the learned potential puts about as low or lower, wasn't calculated to the end or failed a check."]}, "run_times": {"this_property": ["The learned potential PET-OMat, first guess at the structure, which DFT may not use (52 atoms): 10 s on 4 vCPUs (AMD EPYC).", "The learned potential PET-OMat, screening and relaxations of candidate slabs, 4 runs: from 3.1 min (at most 128 atoms, 1 face) to 11 min (at most 200 atoms, 7 faces) on 16 vCPUs (AMD EPYC), summing to 30 min.", "r²SCAN single point, 16 runs: from 13 s (52 atoms, 24 k-points) to 8.2 min (156 atoms, 40 k-points, cell with vacuum) on 16 vCPUs (AMD EPYC), summing to 23 min.", "r²SCAN single point (52 atoms, 4 k-points, cell with vacuum): 27 s on 4 vCPUs (AMD EPYC).", "r²SCAN relaxation in a fixed cell, 6 runs (cell with vacuum): from 30 s (52 atoms, 9 k-points, 8 steps) to 4.2 min (156 atoms, 6 k-points, 9 steps) on 16 vCPUs (AMD EPYC), summing to 14 min.", "r²SCAN single point with band energies, 3 runs (cell with vacuum): from 1.9 min (104 atoms, 12 k-points, bands at 16 k-points) to 4.8 min (156 atoms, 8 k-points, bands at 14 k-points) on 16 vCPUs (AMD EPYC), summing to 11 min.", "r²SCAN single point with band energies, 2 runs (52 atoms, bands at 1 k-point): 26 s (8 k-points) and 28 s (18 k-points) on 4 vCPUs (AMD EPYC).", "HSE06 single point (52 atoms, 8 k-points): 30 s on 16 vCPUs (AMD EPYC).", "HSE06 single point (104 atoms, 2 k-points, cell with vacuum): 29 min on 32 vCPUs (AMD EPYC).", "HSE06 single point, 2 runs (cell with vacuum): 9.0 min (52 atoms, 4 k-points) and 44 min (104 atoms, 2 k-points) on 16 vCPUs (AMD EPYC).", "Together these used 51 vCPU-hours.", "These runs were for 5 cuts of its faces together."]}}